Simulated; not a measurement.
{"formula": "Hf2NiP", "space_group": "P2_1/m", "property": "optical response and colour of a metal", "method": {"name": "r²SCAN", "program": "dft", "known_error": "In our tests on 21 metals, its reflectance near 633 nm missed the measured one by 4 percentage points in the median, but by 19 to 28 in copper, TiN and AuAl₂, and in an earlier test by 38 in VN."}, "notes": ["The spectrum is that of independent particles, without local fields or spin–orbit coupling. The free electrons' damping isn't calculated, but taken as 0.1 eV. The transitions between bands are smeared by 0.1 eV, and their lifetimes, which would smooth peaks and dips, are left out.", "A reflectance is a flat surface's at normal incidence, and the colour is that of its mirror reflection in daylight. They and ε are means over polarisations. The film is free-standing and has that mean ε, and the sunlight is AM1.5G. The sphere is far smaller than the wavelength, and a value for a range is a mean over photon energy.", "The lowest plasmon is taken as the first energy at which ε₁ rises through zero with an ε₂ under 2, or under 5 if that zero is sharp. The strongest peak of energy loss can lie far higher. Over 8 eV ε₁ often grazes zero, so the plasmon can be many eV wide, and another zero could have counted. Its energy hasn't been tested against measurement."], "structure": {"cell": {"a": 5.158, "b": 3.573, "c": 7.406, "beta": 109.46}, "sites": [["Hf", "2e", 0.2147, 0.25, 0.4248], ["Hf", "2e", 0.7217, 0.25, 0.929], ["Ni", "2e", 0.1448, 0.25, 0.7914], ["P", "2e", 0.6408, 0.25, 0.2897]], "relaxed_in": "r²SCAN", "starting_structure": "a calculated one from the Materials Project"}, "values": {"unscreened_plasma_energy_of_free_electrons_eV": 3.23, "least_unscreened_plasma_energy_over_polarisations_eV": 2.06, "polarisation_of_plasmon_and_onset": "in the direction in which the crystal conducts best", "lowest_plasmon_eV": 19.3, "interband_onset_eV": null, "reflectance_percent": {"450 nm": 40, "550 nm": 42, "633 nm": 46, "650 nm": 47}, "permittivity_at_633_nm": {"ε1": 2.6, "ε2": 15}, "interband_ε2": {"0.5 eV": 57, "0.75 eV": 50, "1 eV": 34, "1.25 eV": 22, "1.5 eV": 16, "2 eV": 14, "3 eV": 13, "5 eV": 11}, "colour_CIELAB": {"L*": 71, "a*": 3, "b*": 3, "C*": 4}, "sunlight_absorbed_by_an_opaque_piece_percent": 48, "daylight_through_a_10_nm_film_percent": 34, "width_of_hyperbolic_range_eV": 0.0, "absorption_of_a_small_sphere_in_water_um2_per_um3": {"400 to 700 nm": 15, "700 to 1350 nm": 6.8}, "mean_interband_ε2_from_800_to_2500_nm": 35}, "ground_state": {"method": "r²SCAN", "program": "dft", "energy_above_hull_meV_per_atom": 0, "magnetic_order": "none"}, "notes_on_the_results": {"notes": ["The free electrons' plasma energy is 3.23 eV (4.5 along b, 2.6 perpendicular to the bc plane and 2.1 along c). The plasmon is given for light polarised in the direction in which the crystal conducts best. That polarisation's ε₁ first rises through zero at 1.92 eV, but with an ε₂ of 13 that is too damped to count as a plasmon. The lowest zero that is sharp, or has little loss, is the plasmon at 19.30 eV.", "For light polarised in the direction in which the crystal conducts best, the ε₂ of the transitions between bands is already over 1 at 0.3 eV, the lowest energy that is looked at, so no onset is given. A clear window, in which it stays under 1 just above the plasmon, is looked for only where the plasmon lies under 5 eV.", "At 633 nm, depending on the polarisation, the reflectance runs from 45 to 48%, a contrast of 3 points.", "The absorption of a small sphere of it in water has no strong, clear peak between 0.5 and 5 eV, but rises to 38 μm² per μm³ by 5 eV. The sphere's plasmon needs ε₁ near −3.5 and a small ε₂.", "From 5.66 eV to 7.04 eV, ε₁ is negative for one polarisation and positive for another, and that is the widest of several such stretches. But to count as hyperbolic it has to be larger in size than ε₂ in both, and no such range is 0.05 eV wide. Within that stretch it comes nearest at 6.68 eV, where ε is −1.4 + 9.7i along b and 1.4 + 9.8i at 11° from a."]}, "run_times": {"this_property": ["r²SCAN single point with independent-particle optics (8 atoms, 480 k-points, 70 empty bands): 56 min on 4 vCPUs (AMD EPYC)."]}}